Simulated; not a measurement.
{"series": "Permittivity and gap: rock-salt MO with 1 Sr for M in 16 formula units, stress-free", "what_changes": "M", "about": "These values are gathered from the members' own records, and the series may have further members that aren't given here. A pair of members is compared in the methods that have both. The methods disagree on it if two put it in opposite orders, each by more than any stated margin, and it's otherwise too close to tell if one is within that margin. Signs are counted likewise. A percentage is null where the mean size is within the margin. Agreement between methods doesn't show that they're right.", "quantities": [{"quantity": "1000 over the mean static permittivity", "methods_and_checks": [{"for": ["Ca"], "about": "DFT in VASP at 0 K, in small ordered cells, from structures that the learned potential PET-MAD proposed. Each functional has its own relaxations. Of the checks against measurements that bear on such cells, r²SCAN+rVV10 passed 2 and missed 1, as the members' records say. It missed the check of changes with doping and alloying. A doped cell is one arrangement in one shape of cell, either of which can decide the sign of a change."}, {"for": ["Mg"], "about": "DFT in VASP at 0 K, in small ordered cells, from structures that the learned potential PET-MAD proposed. Each functional has its own relaxations. Of the checks against measurements that bear on such cells, r²SCAN+rVV10 passed 2 and missed 1, as the members' records say. It missed the check of changes with doping and alloying. A doped cell is one arrangement in one shape of cell, either of which can decide the sign of a change. Measured films of about Mg₁₃Be₃O₁₆ have a permittivity of 18 (Lee and others), nearly twice MgO's, which this method misses: r²SCAN+rVV10 gives about 9.6, against MgO's 9.5."}], "members": [{"member": "Ca", "r²SCAN+rVV10": 67.8, "PBEsol": 60.8, "LDA": 64.2}, {"member": "Mg", "r²SCAN+rVV10": 81.8, "PBEsol": 77.0, "LDA": 82.7}], "agreement": {"margin": 0.7, "all methods": {"on_each_member's_sign": {"agree": 2, "disagree": 0}, "on_each_pair's_order": {"agree": 1, "disagree": 0}}, "PBEsol against r²SCAN+rVV10": {"on_each_member's_sign": {"agree": 2, "disagree": 0}, "on_each_pair's_order": {"agree": 1, "disagree": 0}, "mean_difference": -5.9, "mean_absolute_difference_as_percent_of_the_mean_size": 7.9, "mean_absolute_difference_in_changes_between_members_as_percent_of_their_mean_size": 15.7}, "LDA against r²SCAN+rVV10": {"on_each_member's_sign": {"agree": 2, "disagree": 0}, "on_each_pair's_order": {"agree": 1, "disagree": 0}, "mean_difference": -1.35, "mean_absolute_difference_as_percent_of_the_mean_size": 3.0, "mean_absolute_difference_in_changes_between_members_as_percent_of_their_mean_size": 32.1}}}, {"quantity": "the permittivity between fields of ±1 MV/cm along the most polarisable axis", "methods_and_checks": ["DFT in VASP at 0 K, in small ordered cells, from structures that the learned potential PET-MAD proposed. Each functional has its own relaxations. For such cells it has no check against measurements. A doped cell is one arrangement in one shape of cell, either of which can decide the sign of a change."], "members": [{"member": "Ca", "r²SCAN+rVV10": 14.7, "PBEsol": 16.5, "LDA": 15.6}, {"member": "Mg", "r²SCAN+rVV10": 12.2, "PBEsol": 13.0, "LDA": 12.1}], "agreement": {"margin": 0.4, "all methods": {"on_each_member's_sign": {"agree": 2, "disagree": 0}, "on_each_pair's_order": {"agree": 1, "disagree": 0}}, "PBEsol against r²SCAN+rVV10": {"on_each_member's_sign": {"agree": 2, "disagree": 0}, "on_each_pair's_order": {"agree": 1, "disagree": 0}, "mean_difference": 1.3, "mean_absolute_difference_as_percent_of_the_mean_size": 9.7, "mean_absolute_difference_in_changes_between_members_as_percent_of_their_mean_size": 40.0}, "LDA against r²SCAN+rVV10": {"on_each_member's_sign": {"agree": 2, "disagree": 0}, "on_each_pair's_order": {"agree": 1, "disagree": 0}, "mean_difference": 0.4, "mean_absolute_difference_as_percent_of_the_mean_size": 3.7, "mean_absolute_difference_in_changes_between_members_as_percent_of_their_mean_size": 40.0}}}, {"quantity": "the gap, in eV", "methods_and_checks": ["DFT in VASP at 0 K, in small ordered cells, from structures that the learned potential PET-MAD proposed. Each functional has its own relaxations, but for the hybrids and any G₀W₀, which are on the r²SCAN+rVV10 structures. Of the checks against measurements that bear on such cells, HSE06 passed 1 and missed none, as the members' records say. A doped cell is one arrangement in one shape of cell, either of which can decide the sign of a change."], "members": [{"member": "Ca", "r²SCAN+rVV10": 4.12, "PBEsol": 3.5, "LDA": 3.4, "HSE06": 5.29, "dielectric-dependent hybrid": 6.11}, {"member": "Mg", "r²SCAN+rVV10": 5.27, "PBEsol": 4.24, "LDA": 4.59, "HSE06": 6.17, "dielectric-dependent hybrid": 7.46}], "agreement": {"margin": 0.02, "all methods": {"on_each_member's_sign": {"agree": 2, "disagree": 0}, "on_each_pair's_order": {"agree": 1, "disagree": 0}}, "PBEsol against r²SCAN+rVV10": {"on_each_member's_sign": {"agree": 2, "disagree": 0}, "on_each_pair's_order": {"agree": 1, "disagree": 0}, "mean_difference": -0.825, "mean_absolute_difference_as_percent_of_the_mean_size": 17.6, "mean_absolute_difference_in_changes_between_members_as_percent_of_their_mean_size": 35.7}, "LDA against r²SCAN+rVV10": {"on_each_member's_sign": {"agree": 2, "disagree": 0}, "on_each_pair's_order": {"agree": 1, "disagree": 0}, "mean_difference": -0.7, "mean_absolute_difference_as_percent_of_the_mean_size": 14.9, "mean_absolute_difference_in_changes_between_members_as_percent_of_their_mean_size": 3.5}, "HSE06 against r²SCAN+rVV10": {"on_each_member's_sign": {"agree": 2, "disagree": 0}, "on_each_pair's_order": {"agree": 1, "disagree": 0}, "mean_difference": 1.04, "mean_absolute_difference_as_percent_of_the_mean_size": 22.0, "mean_absolute_difference_in_changes_between_members_as_percent_of_their_mean_size": 23.5}, "dielectric-dependent hybrid against r²SCAN+rVV10": {"on_each_member's_sign": {"agree": 2, "disagree": 0}, "on_each_pair's_order": {"agree": 1, "disagree": 0}, "mean_difference": 2.09, "mean_absolute_difference_as_percent_of_the_mean_size": 44.5, "mean_absolute_difference_in_changes_between_members_as_percent_of_their_mean_size": 17.4}}}]}